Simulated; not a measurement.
{"formula": "CoGeIrO6", "space_group": "P-31c", "property": "Bader charges", "method": {"name": "r²SCAN+U (U = 2.3 eV on Co), with Bader's analysis of the density", "program": "our DFT code", "known_error": "In our tests on over 100 crystals, our DFT code's and VASP's mean charges of an element differed by 0.01 e in the median, and by about 0.3 e at most, in perchlorates, where our DFT code's match a calculation with all the electrons."}, "notes": ["A Bader charge is not an oxidation state: in a salt it's usually smaller, and in an alloy it also counts how the atoms share the space.", "Our own script averages the atoms' charges, and gives any maximum of the density on a bond between two like atoms of a non-metal or metalloid to those atoms.", "The values leave out spin–orbit coupling.", "The remaining notes are on the crystal's structure and ground state.", "The magnetic orders were compared without spin–orbit coupling, which is strong on Ir, and can change which is lowest.", "r²SCAN+U can choose the wrong magnetic order, or give one to a crystal that really has none."], "caution": "The crystal's structure or ground state is in some doubt; see the notes after the results.", "structure": {"cell": {"a": 4.986, "c": 8.716}, "sites": [["Co", "2b", 0, 0, 0], ["Ge", "2c", "1/3", "2/3", 0.25], ["Ir", "2d", "2/3", "1/3", 0.25], ["O", "12i", 0.0059, 0.3561, 0.1329]], "relaxed_in": "r²SCAN+U (U = 2.3 eV on Co)", "starting_structure": "a calculated one from the Alexandria database"}, "values": {"mean_charges_e": {"Co": 1.53, "Ge": 2.52, "Ir": 2.23, "O": -1.05}, "mean_basin_volumes_Å3": {"Co": 9.2, "Ge": 6.1, "Ir": 10.7, "O": 11.3}}, "ground_state": {"method": "r²SCAN+U", "program": "our DFT code", "energy_above_hull_meV_per_atom": 89, "magnetic_order": "antiferromagnetic", "kind_of_order_is_decided_in_this_method": false}, "notes_on_the_results": {"notes": ["The remaining notes are on the crystal's structure and ground state.", "The magnetic order is undecided, since the states that were compared may fill their orbitals differently.", "In its magnetic order, a distortion strains the crystal by up to 0.3%, which is averaged out in the structure that is given.", "The ground state's band edges weren't searched for again with spin–orbit coupling, so its gap with that may be too wide.", "The crystal has moments on Ir, which has no U, and in our tests on such compounds so narrow a gap in r²SCAN+U was typically a seventh of HSE06's."]}, "run_times": {"this_property": ["Our DFT code, r²SCAN+U single point with Bader charges (36 atoms, 160 k-points, spin-polarised): 66 s on 16 vCPUs (AMD EPYC)."]}}